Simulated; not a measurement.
{"formula": "Rh2Ge3Se3", "space_group": "R-3", "property": "electric field gradients and quadrupole couplings", "method": {"name": "r²SCAN", "program": "dft", "known_error": "In our tests on 74 crystals, 83 quadrupole couplings of various elements lay typically 10% from the measured ones, and within 25% four times in five, though small ones can be far off."}, "notes": ["The gradients are for atoms at rest. Vzz is the tensor's principal value of largest size. A coupling is the size of eQVzz/h, for the isotope's tabulated quadrupole moment Q (Stone, IAEA, INDC(NDS)-0833, 2021). A site's number counts its element's sites in the structure's order."], "structure": {"cell": {"a": 12.125, "c": 14.93}, "sites": [["Rh", "6c", 0, 0, 0.2469], ["Rh", "18f", 0.0011, 0.4973, 0.2491], ["Ge", "18f", 0.0106, 0.174, 0.8391], ["Ge", "18f", 0.0587, 0.6036, 0.106], ["Se", "18f", 0.0242, 0.1866, 0.3338], ["Se", "18f", 0.0509, 0.597, 0.5966]], "relaxed_in": "r²SCAN", "starting_structure": "a calculated one from the Materials Project"}, "values": {"sites": {"Rh1": {"Vzz_1e21_V_per_m2": -2.6, "asymmetry": 0.0}, "Rh2": {"Vzz_1e21_V_per_m2": -0.9, "asymmetry": 0.41}, "Ge1": {"Vzz_1e21_V_per_m2": -22.4, "asymmetry": 0.55, "Vzz_axis": "at 27° to its shortest bond (to Rh)", "isotope": "73Ge", "quadrupole_coupling_size_MHz": 106, "highest_NQR_line_MHz": 17.3}, "Ge2": {"Vzz_1e21_V_per_m2": -22.4, "asymmetry": 0.54, "Vzz_axis": "at 25° to its shortest bond (to Rh)", "isotope": "73Ge", "quadrupole_coupling_size_MHz": 106, "highest_NQR_line_MHz": 17.2}, "Se1": {"Vzz_1e21_V_per_m2": 5.25, "asymmetry": 0.38}, "Se2": {"Vzz_1e21_V_per_m2": 4.54, "asymmetry": 0.04}}}, "ground_state": {"method": "r²SCAN", "program": "dft", "energy_above_hull_meV_per_atom": 0, "magnetic_order": "none"}, "notes_on_the_results": {"notes": ["By Löwdin's projections, Ge1's p orbital along the axis of Vzz holds 1.00 electrons, and the two across it 0.68 each on average; Ge2's p orbital along the axis of Vzz holds 1.01 electrons, and the two across it 0.68 each on average. These counts move charge from anions to cations, so they compare only between sites with like neighbours, and to about 0.03 electron. In our tests such counts followed large changes of a gradient, but not always those of about 10%.", "The remaining notes are on the crystal's structure and ground state.", "At its size, the gap in r²SCAN is typically 20 to 40% too narrow, by our tests, and can be under half the real one."]}, "run_times": {"this_property": ["r²SCAN single point with electric field gradients (32 atoms, 54 k-points): 15 s on 16 vCPUs (AMD EPYC).", "r²SCAN single point (32 atoms, 54 k-points): 24 s on 16 vCPUs (AMD EPYC).", "Together these used 10 vCPU-minutes."]}}